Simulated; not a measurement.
{"formula": "BaZnSiS4", "space_group": "Fdd2", "property": "refractive index and optical absorption", "method": {"name": "r²SCAN+rVV10 by independent particles, moved to HSE06's gap, without excitons, local fields, phonons or spin–orbit coupling", "program": "dft", "known_error": "In our tests on 54 crystals with direct gaps over 1.2 eV, it missed the refractive index measured below the gap by 3% on average, while Abbe numbers were about a quarter too high, and absorption near the edge was often only half the measured."}, "notes": ["The remaining notes are on the crystal's structure and ground state.", "The gap in r²SCAN+rVV10 is typically 20 to 30% too narrow, by our tests."], "structure": {"cell": {"a": 20.866, "b": 21.753, "c": 12.105}, "sites": [["Ba", "8a", 0, 0, 0], ["Ba", "8a", 0, 0, 0.4939], ["Ba", "16b", 0.0021, 0.2493, 0.997], ["Zn", "16b", 0.0757, 0.3746, 0.2889], ["Zn", "16b", 0.111, 0.3757, 0.7547], ["Si", "16b", 0.0686, 0.125, 0.2087], ["Si", "16b", 0.1101, 0.1252, 0.7495], ["S", "16b", 0.0254, 0.375, 0.6371], ["S", "16b", 0.0308, 0.1244, 0.8588], ["S", "16b", 0.0517, 0.126, 0.3809], ["S", "16b", 0.0569, 0.3752, 0.1037], ["S", "16b", 0.1172, 0.2023, 0.6407], ["S", "16b", 0.1176, 0.0488, 0.6393], ["S", "16b", 0.1188, 0.0478, 0.1425], ["S", "16b", 0.1192, 0.2015, 0.141]], "relaxed_in": "r²SCAN+rVV10", "starting_structure": "a guess, made by putting other elements into another crystal's structure, and relaxing or resizing it with learned potentials"}, "values": {"refractive_index_at_long_wavelengths": 2.15, "electronic_permittivity": 4.61, "refractive_index_at_589_nm": 2.21, "refractive_index_at_589_nm_by_polarisation": {"along a": 2.23, "along b": 2.16, "along c": 2.25}, "birefringence_at_long_wavelengths": 0.082, "birefringence_at_589_nm": 0.095, "abbe_number": 24, "onset_of_direct_absorption_at_1_per_μm_eV": 4.62, "onset_above_band_gap_eV": 0.47, "onset_of_direct_absorption_at_10_per_μm_eV": 5.02, "direct_absorption_at_589_nm_per_μm": 0, "efficiency_of_an_ideal_solar_cell_0.5_μm_thick_by_direct_absorption_percent": 0.0}, "ground_state": {"method": "r²SCAN+rVV10", "program": "dft", "energy_above_hull_meV_per_atom": 3, "magnetic_order": "none"}, "notes_on_the_results": {"notes": ["Every transition is moved up by 0.78 eV, which makes the least direct gap 4.26 eV, as in HSE06. The band gap in HSE06 is 4.14 eV, and without phonons nothing is absorbed between the two.", "The transition across r²SCAN+rVV10's least direct gap, at Γ, is forbidden or nearly so: its Kane energy 2|p|²/m is under 0.01 eV. The first transition at that point whose mean Kane energy is 1 eV or more lies 0.66 eV higher.", "Direct absorption that is under 1 per μm, but can still matter in a thick piece, begins at the least direct gap of 4.26 eV.", "Some polarisation reaches 1 per μm at 4.49 eV, and at 4.71 eV all of them do, a spread of 0.22 eV. By axis, it is first reached at 4.71 eV along a, 4.49 eV along b and 4.65 eV along c.", "Up to 11 eV, the mean ε₂, smoothed by 0.1 eV, has a peak of 8.5 at 7.6 eV.", "The onsets share the error of HSE06's gap. In our tests on crystals other than halides to which it gave 4 to 6 eV, HSE06 missed 14 measured band gaps by 0.4 eV on average, nearly always too narrow, and 28 edges of absorption by as much, either way."]}, "run_times": {"this_property": ["HSE06 single point with band energies (56 atoms, 4 k-points, bands at 3 k-points): 57 s on 32 vCPUs (AMD EPYC).", "r²SCAN+rVV10 single point with independent-particle optics (56 atoms, 16 k-points, 8-point k-mesh for the optics, 489 bands, k·p interpolation between the k-points): 2.3 min on 16 vCPUs (AMD EPYC).", "r²SCAN+rVV10 single point with independent-particle optics (56 atoms, 16 k-points, 1 k-point for the optics, 150 empty bands): 2.0 min on 16 vCPUs (AMD EPYC).", "Together these used 99 vCPU-minutes."]}}